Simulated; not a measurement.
{"formula": "RbBaInBr6", "space_group": "P-31c", "property": "Bader charges", "method": {"name": "r²SCAN+rVV10, with Bader's analysis of the density", "program": "our DFT code", "known_error": "In our tests on over 100 crystals, our DFT code's and VASP's mean charges of an element differed by 0.01 e in the median, and by about 0.3 e at most, in perchlorates, where our DFT code's match a calculation with all the electrons."}, "notes": ["A Bader charge is not an oxidation state: in a salt it's usually smaller, and in an alloy it also counts how the atoms share the space.", "Our own script averages the atoms' charges, and gives any maximum of the density on a bond between two like atoms of a non-metal or metalloid to those atoms.", "The remaining notes are on the crystal's structure and ground state.", "The gap of a halide in r²SCAN+rVV10 is typically 25 to 35% too narrow, by our tests."], "structure": {"cell": {"a": 7.852, "c": 13.095}, "sites": [["Rb", "2b", 0, 0, 0], ["Ba", "2c", "1/3", "2/3", 0.25], ["In", "2d", "2/3", "1/3", 0.25], ["Br", "12i", 0.0507, 0.3935, 0.6295]], "relaxed_in": "r²SCAN+rVV10", "starting_structure": "a calculated one from the Alexandria database"}, "values": {"mean_charges_e": {"Rb": 0.86, "Ba": 1.59, "In": 1.56, "Br": -0.67}, "mean_basin_volumes_Å3": {"Rb": 29.4, "Ba": 29.4, "In": 15.1, "Br": 43.4}}, "ground_state": {"method": "r²SCAN+rVV10", "program": "our DFT code", "energy_above_hull_meV_per_atom": 79, "magnetic_order": "none"}, "notes_on_the_results": {"notes": ["The basins leave out 4% of the cell, where the density is under 0.001 electrons per bohr³."]}, "run_times": {"this_property": ["Our DFT code, r²SCAN+rVV10 single point with Bader charges (18 atoms, 75 k-points): 18 s on 16 vCPUs (Intel Xeon)."]}}